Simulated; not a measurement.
{"formula": "ScHfAs2", "space_group": "R-3m", "property": "relaxed structure and formation energy", "method": {"name": "r²SCAN", "program": "dft", "known_error": "On compounds other than oxides and halides in our tests, it missed measured formation enthalpies by 0.06 eV per atom and volumes by 1.6% on average. Its competing phases and elements may have used any of our builds. Put on one zero, their energies agreed within 0.13 meV per atom in nine of ten, but about one magnetic run in fifty ended in another state."}, "notes": ["A learned potential took the relaxation's first steps, and DFT finished it. No distortion of lower symmetry was looked for, except any that an order of spins or orbitals brings, so the crystal may be unstable against one.", "The values with spin–orbit coupling rest on a further run, with no atom moved. All the others leave it out.", "The hull is built from a list of measured and predicted phases of these elements, in the same method. Most of those were relaxed by a learned potential and then loosely by DFT, which in a few left the potential's cell as it was.", "In our tests the cohesive energies of 22 transition metals missed by 0.4 eV per atom on average, and a compound carries its elements' errors in proportion.", "The states at the Fermi level are averaged over about 0.1 eV.", "The formation energy is relative to hcp Sc (ferromagnetic in r²SCAN, unlike the real metal; the moments lower that metal by about 40 meV per Sc atom), hcp Hf and black As (not its usual form).", "Our list of phases has no other structure of this formula, so none was compared."], "values": {"formation_energy_eV_per_atom": -1.374, "energy_above_hull_meV_per_atom": 11, "cohesive_energy_eV_per_atom": 5.41, "band_gap_eV": 0.0, "states_at_fermi_level_per_eV_per_atom": 0.39, "unenhanced_sommerfeld_coefficient_mJ_per_K2_per_mol_of_atoms": 0.92, "density_g_per_cm3": 7.75, "volume_Å3_per_atom": 20.0, "magnetic_order": "none", "formation_energy_with_spin_orbit_eV_per_atom": -1.372, "band_gap_with_spin_orbit_eV": 0.0, "states_at_fermi_level_with_spin_orbit_per_eV_per_atom": 0.39, "dimensions_of_bonding": 3, "is_polar": false, "nearest_neighbours_Å": {"Hf–As": 2.71, "Sc–As": 2.72}, "neighbours": {"Sc": "6 As at 2.72 Å [ScAs₆ octahedron]", "Hf": "6 As at 2.71 Å [HfAs₆ octahedron]", "As": "3 Hf at 2.71 Å and 3 Sc at 2.72 Å"}, "shortest_distances_of_other_pairs_Å": {"Sc–Sc": 3.83, "Hf–Hf": 3.83, "Sc–Hf": 3.85}, "lowest_mixture_of_other_formulas": [{"formula": "Sc3HfAs4", "space_group": "Cmmm", "share_of_atoms": 0.667, "formation_energy_eV_per_atom": -1.502, "structure_is_from": "Alexandria"}, {"formula": "HfAs", "space_group": "P6_3/mmc", "share_of_atoms": 0.333, "formation_energy_eV_per_atom": -1.151, "structure_is_from": "the Materials Project"}], "energy_above_that_mixture_meV_per_atom": 11}, "structure": {"cell": {"a": 3.831, "c": 18.884}, "sites": [["Sc", "3a", 0, 0, 0], ["Hf", "3b", 0, 0, 0.5], ["As", "6c", 0, 0, 0.2495]], "relaxed_in": "r²SCAN", "before_relaxation": {"source": "a calculated one from the Alexandria database", "space_group": "R-3m", "cell": {"a": 3.835, "c": 19.001}, "sites": [["Sc", "3a", 0, 0, 0], ["Hf", "3b", 0, 0, 0.5], ["As", "6c", 0, 0, 0.2497]]}}, "notes_on_the_results": {"notes": ["Through its 6 As, Sc shares edges with 6 Sc and 6 Hf, and corners with 6 Hf. Through its 6 As, Hf shares edges with 6 Sc and 6 Hf, and corners with 6 Sc.", "No lower state came from starting with parallel or opposed spins."]}, "run_times": {"relaxation_and_ground_state": ["The learned potential PET-MAD, first guess at the structure, which DFT may not use (4 atoms): 11 s on 4 vCPUs (AMD EPYC).", "r²SCAN single point, 7 runs: from 6 s (4 atoms, 500 k-points, light settings) to 16 s (8 atoms, 256 k-points, spin-polarised, light settings) on 4 vCPUs (AMD EPYC), summing to 61 s.", "r²SCAN single point, 2 runs (8 atoms, spin-polarised, light settings): 9 s (256 k-points) and 10 s (250 k-points) on 16 vCPUs (AMD EPYC).", "r²SCAN relaxation (4 atoms, 500 k-points, 4 steps): 12 s on 4 vCPUs (AMD EPYC).", "r²SCAN relaxation (4 atoms, 2,916 k-points, 4 steps): 11 s on 16 vCPUs (AMD EPYC).", "r²SCAN single point with band energies (4 atoms, 500 k-points, bands at 300 k-points): 12 s on 4 vCPUs (AMD EPYC).", "r²SCAN single point with density of states (4 atoms, 1,728 k-points): 15 s on 4 vCPUs (AMD EPYC).", "r²SCAN+SOC single point with density of states (4 atoms, 1,728 k-points): 22 s on 16 vCPUs (AMD EPYC).", "Together these used 21 vCPU-minutes."]}}